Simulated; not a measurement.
{"formula": "Sr6Cu(CN2)2N3", "space_group": "P2_1/c", "property": "band gap", "method": {"name": "HSE06, without phonons or spin–orbit coupling, but for the values that name the coupling", "program": "dft", "known_error": "In our tests on 80 compounds of Cu or Ag, HSE06 missed the measured gap by 0.35 eV on average, and was usually too narrow."}, "notes": ["Coordinates of k are in the reciprocal axes of the conventional cell."], "values": {"band_gap_eV": 2.32, "gap_type": "direct", "valence_top_at": "zone-boundary point k = (0.5, 0, 0)", "conduction_bottom_at": "zone-boundary point k = (0.5, 0, 0)", "least_direct_gap_eV": 2.32, "band_gap_with_spin_orbit_eV": 2.32}, "structure": {"cell": {"a": 3.847, "b": 9.885, "c": 14.662, "beta": 92.04}, "sites": [["Sr", "4e", 0.0075, 0.0723, 0.6092], ["Sr", "4e", 0.467, 0.2458, 0.4446], ["Sr", "4e", 0.4683, 0.1022, 0.1666], ["Cu", "2a", 0, 0, 0], ["C", "4e", 0.1703, 0.7282, 0.7165], ["N", "2d", 0.5, 0, 0.5], ["N", "4e", 0.0142, 0.6683, 0.1924], ["N", "4e", 0.021, 0.6706, 0.4445], ["N", "4e", 0.3554, 0.6327, 0.7416]], "relaxed_in": "r²SCAN", "starting_structure": "a calculated one from the Open Quantum Materials Database"}, "ground_state": {"method": "r²SCAN", "program": "dft", "energy_above_hull_meV_per_atom": 0, "band_gap_eV": 1.5, "magnetic_order": "none"}, "notes_on_the_results": {"notes": ["Spin–orbit coupling doesn't change the gap in r²SCAN on this structure, and so is taken not to change HSE06's."]}, "run_times": {"this_property": ["HSE06 single point with band energies (32 atoms, 32 k-points, bands at 4 k-points): 66 s on 32 vCPUs (AMD EPYC).", "r²SCAN+SOC single point with band energies (32 atoms, 20 k-points, with a search for the band edges over many further k-points): 36 s on 16 vCPUs (AMD EPYC).", "Together these used 45 vCPU-minutes.", "Of these, the runs added for a study of the band edges with spin–orbit coupling (methods run: r²SCAN+SOC) used 9.6 vCPU-minutes.", "A calculation may also rest on runs that weren't added for it."]}}